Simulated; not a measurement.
{"formula": "Ru2GaP", "space_group": "P4/mmm", "property": "Mössbauer parameters", "of": {"nucleus": "99Ru"}, "method": {"name": "r²SCAN", "program": "dft", "known_error": "In our tests its isomer shifts missed 11 measured ones by 0.06 mm/s on average, of a range of 1.9."}, "notes": ["The parameters are for atoms at rest. Velocities are for the γ ray of 89.4 keV. The coupling is eQVzz, for the excited level's tabulated quadrupole moment Q of +231 mb (Stone, IAEA, INDC(NDS)-0833, 2021).", "The isomer shift is against Ru metal, from the density at the nucleus by a straight line that is fitted to the measured shifts of 11 sites. Four of those are complex ions, which we calculated in salts of our own choice. We haven't compared this nucleus's calculated couplings with measured ones."], "structure": {"cell": {"a": 2.927, "c": 6.013}, "sites": [["Ru", "2g", 0, 0, 0.2678], ["Ga", "1c", 0.5, 0.5, 0], ["P", "1d", 0.5, 0.5, 0.5]], "relaxed_in": "r²SCAN", "starting_structure": "a calculated one from the Alexandria database"}, "values": {"sites": {"Ru": {"isomer_shift_mm_per_s": -0.59, "quadrupole_coupling_mm_per_s": 0.1, "Vzz_1e21_V_per_m2": 1.29, "asymmetry": 0, "Vzz_axis": "along c (towards a neighbouring Ru)"}}}, "ground_state": {"method": "r²SCAN", "program": "dft", "energy_above_hull_meV_per_atom": 117, "magnetic_order": "none"}, "notes_on_the_results": {"notes": ["By Löwdin's projections, Ru's d orbitals hold 7.50 electrons, and dxy + dx²−y² − (dxz + dyz)/2 − dz² is 0.00, with z along the axis of Vzz. These counts move charge from anions to cations, so they compare only between sites with like neighbours, and to about 0.03 electron. A positive imbalance makes Vzz more positive, but uneven p orbitals, which aren't counted, often outweigh it."]}, "run_times": {"this_property": ["r²SCAN single point with electric field gradients (4 atoms, 18,772 k-points): 19 s on 16 vCPUs (Intel Xeon).", "r²SCAN single point with electric field gradients (4 atoms, 7,744 k-points): 22 s on 4 vCPUs (Intel Xeon).", "r²SCAN single point (4 atoms, 4,046 k-points): 15 s on 4 vCPUs (Intel Xeon).", "Together these used 7.5 vCPU-minutes."]}}